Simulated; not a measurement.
{"formula": "NaTl2MoF6", "space_group": "Fm-3m", "property": "a calculation that gave no result", "of": {"calculation": "magnetocrystalline anisotropy", "settings": {"functional": "r2SCAN", "self-consistent": false}}, "method": {"name": "magnetocrystalline anisotropy, for the crystal as relaxed in r²SCAN+U (U = 2.7 eV on Mo)", "program": "dft"}, "notes": ["The remaining notes are on the crystal's structure and ground state.", "The gap in r²SCAN+U may be too narrow, but a U on Mo or W can also open a gap in a crystal that is really a metal.", "r²SCAN+U can choose the wrong magnetic order, or give one to a crystal that really has none."], "caution": "The crystal's structure or ground state is in some doubt; see the notes after the results.", "structure": {"cell": {"a": 8.615}, "sites": [["Na", "4a", 0, 0, 0], ["Tl", "8c", 0.25, 0.25, 0.25], ["Mo", "4b", 0.5, 0.5, 0.5], ["F", "24e", 0.2605, 0, 0]], "relaxed_in": "r²SCAN+U (U = 2.7 eV on Mo)", "starting_structure": "a measured one from the Crystallography Open Database"}, "ground_state": {"method": "r²SCAN+U", "program": "dft", "energy_above_hull_meV_per_atom": 0, "magnetic_order": "ferromagnetic", "kind_of_order_is_decided_in_this_method": false}, "notes_on_the_results": {"notes": ["It gave no orbital moments. In r²SCAN the spin moments within atomic spheres are Mo 1.71, F 0.04 μB. This calculation leaves out the U, so its moments and gap differ from the ground state's. The net spin moment gives μ₀M = 0.22 T. Without spin–orbit coupling, and on a rough k-mesh, the gap is about 1.8 eV. The crystal and its order are cubic, so to second order in the coupling no direction is favoured. The fourth-order constant that is left isn't calculated. No orbital moments are given, since they come from second variation, which fails for this crystal. The finest k-mesh has 64 points, with a smearing of 0.05 eV.", "The remaining notes are on the crystal's structure and ground state.", "The magnetic order is undecided, since the lowest states are too close to rank with confidence."]}, "run_times": {"this_calculation": ["r²SCAN single point with force-theorem magnetic anisotropy, stopped by an error (10 atoms, 4×4×4 k-mesh, spin-polarised): 9 s on 16 vCPUs (AMD EPYC).", "r²SCAN single point (10 atoms, 4×4×4 k-mesh, spin-polarised): 8 s on 4 vCPUs (AMD EPYC).", "Together these used 2.9 vCPU-minutes."]}}